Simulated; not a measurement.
{"formula": "AlVO4", "space_group": "C222_1", "property": "Bader charges", "method": {"name": "r²SCAN, with Bader's analysis of the density", "program": "our DFT code", "known_error": "In our tests on over 100 crystals, our DFT code's and VASP's mean charges of an element differed by 0.01 e in the median, and by about 0.3 e at most, in perchlorates, where our DFT code's match a calculation with all the electrons."}, "notes": ["A Bader charge is not an oxidation state: in a salt it's usually smaller, and in an alloy it also counts how the atoms share the space.", "Our own script averages the atoms' charges, and gives any maximum of the density on a bond between two like atoms of a non-metal or metalloid to those atoms.", "The remaining notes are on the crystal's structure and ground state.", "In our tests on thirteen oxides of pentavalent V, the gap in r²SCAN was from 13% narrower than the measured one to 30% wider, and more often wider."], "caution": "The crystal's structure or ground state is in some doubt; see the notes after the results.", "values": {"mean_charges_e": {"Al": 2.59, "V": 2.37, "O": -1.24}, "mean_basin_volumes_Å3": {"Al": 3.6, "V": 7.6, "O": 19.8}}, "structure": {"cell": {"a": 7.933, "b": 7.932, "c": 7.922}, "sites": [["Al", "4a", 0.2389, 0, 0], ["V", "4b", 0, 0.2611, 0.25], ["O", "8c", 0.1115, 0.1377, 0.1153], ["O", "8c", 0.1344, 0.3848, 0.3618]], "relaxed_in": "r²SCAN", "starting_structure": "a calculated one from the Alexandria database"}, "ground_state": {"method": "r²SCAN", "program": "our DFT code", "energy_above_hull_meV_per_atom": 40, "magnetic_order": "none"}, "notes_on_the_results": {"notes": ["The basins leave out 27% of the cell, where the density is under 0.001 electrons per bohr³.", "The remaining notes are on the crystal's structure and ground state.", "The crystal lies 40 meV per atom above another structure of this formula, one from the Materials Project in space group P-1."]}, "run_times": {"this_property": ["Our DFT code, r²SCAN single point with Bader charges (12 atoms, 150 k-points): 14 s on 4 vCPUs (AMD EPYC)."]}}